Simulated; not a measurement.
{"material": "amorphous SiO₂/largely crystalline HfO₂ with an oxide layer of 75% Be and 25% Mg", "family": "dipole layers between amorphous silica and largely crystalline hafnia", "design": {"dopant": "Be", "codopant": "Mg", "share": 25}, "added_cations_1e14_per_cm2": {"Be": 5.44, "Mg": 1.81}, "method": "Learned potentials made this structure. NEP89 quenched the two films, and PET-MAD relaxed them, and then, with every mass set to 25 u, melted the middle of the stack at 5000 K, held it at 3200 K for 4.5 ps, cooled it to 1400 K in 9 ps and then to 100 K, and relaxed it. r²SCAN at 500 eV (PAW, Γ point, dipole correction) then relaxed it for up to 12 steps, towards 0.12 eV/Å. Atoms tagged 0 stayed where the potentials put them, and those tagged 2 moved as one body. The undoped stacks' and crystalline oxides' values were calculated beforehand in the DFT code, with the same PAW files. A threshold shift is the vacuum step of a blank, which is the same stack with a layer of HfO₂, less this stack's.", "check_against_measurements": "This method missed its check: for six elements, differences between mean shifts were 0.32 V off, where 0.25 was allowed and predicting no change gives 0.44. That supports a large change's direction, and not its size. The other quantities are unchecked. No measured shift was compared for Be.", "limits": "There is no silicon channel, gate metal or fixed charge, and the layer was put at the interface by hand. The potentials have no explicit long-range electrostatics. PET-MAD's energies favour large dipoles more than r²SCAN's do, so it probably exaggerates differences between layers. The slab's free faces can set its gap. The melt's height is fixed by an assumed volume for each oxide, which the added thickness mostly repeats.", "note": "This is one small glass. Its step scatters from glass to glass by 0.6 to 1.2 V, depending on the layer, so only the mean of many is a prediction. A state's shares are as the DFT code divides it among the atoms, and another division would give other shares.", "zero_of_the_shifts": "The blank only adds HfO₂ to HfO₂, which should shift nothing, yet its vacuum step lies 0.26 ± 0.05 V from that of the stack with no layer, for an unknown cause. So the zero of these shifts is unsure by about that much, and those from the blank were mostly more negative than the measured ones.", "threshold_shift_of_all_cells_V": {"mean": 0.016, "standard_error": 0.08, "cells": 127, "mean_from_the_stack_with_no_layer": 0.277}, "r2SCAN": {"vacuum_step_hafnia_less_silica_eV": -0.963, "slab_gap_eV": 4.291, "highest_filled_state_shares": {"O": 0.95, "Si": 0.0, "Hf": 0.04, "Be": 0.0, "Mg": 0.01}, "lowest_empty_state_shares": {"O": 0.39, "Si": 0.0, "Hf": 0.61, "Be": 0.0, "Mg": 0.0}, "threshold_shift_V": -0.557, "largest_force_left_eV_per_angstrom": 0.085, "dopants": {"Be": {"effective_coordination_number": 3.1, "oxygen_bond_angstrom": 1.561, "share_of_its_oxygens_on_Si": 0.19, "share_of_its_oxygens_on_Hf": 0.81}, "Mg": {"effective_coordination_number": 5.33, "oxygen_bond_angstrom": 2.089, "share_of_its_oxygens_on_Si": 0.33, "share_of_its_oxygens_on_Hf": 0.83}}, "Si_O_Si_bridges": 43, "oxygens_on_one_Si": 10, "O_O_bonds": 0}, "structure_from_the_learned_potentials": {"cell_angstrom": [10.5, 10.5, 28.0], "elements": "O Si O Si O O O Si O O Si Si O O Si Si O Si O Si O O O O O O Si O O Si Si O Si O O O O O O O O O Si O Si Si Si Si O O O O O O O O Si Si O O O O Si Si O O Si O O O O Si O O Hf O Hf O O O O O O O Hf Hf O Hf O O O O O O O O O O O Hf O Hf O O O Hf Hf O Hf O Hf O O O O Hf O O O O O Hf Hf Hf O Hf O Hf O O O O O Hf Hf O Hf Hf Hf O Hf O Hf O O Be O Mg Be O Be O O O O Be Mg Be O Be", "tags": "1001101011100111000101100011100111001000000110010111100010001011001111101211211111111112221221112222222121112221222121212221111122212112222111221111111111111111", "positions_angstrom": [[5.659, 1.24, 12.65], [8.084, 5.656, 6.856], [2.458, 1.23, 8.052], [0.733, 1.484, 12.219], [4.102, 6.211, 10.226], [4.621, 7.228, 5.761], [2.562, 3.002, 10.062], [8.967, 0.831, 7.44], [3.857, 6.718, 12.882], [6.154, 8.023, 10.79], [2.957, 3.383, 11.563], [7.81, 8.662, 7.057], [7.625, 8.585, 8.69], [8.38, 6.676, 10.881], [3.1, 6.303, 11.517], [6.636, 9.238, 9.812], [8.011, 5.58, 8.484], [2.859, 3.557, 6.023], [8.404, 7.239, 6.529], [7.219, 7.301, 11.809], [5.014, 1.647, 7.499], [5.1, 0.24, 17.864], [9.873, 2.283, 11.808], [6.356, 9.006, 6.425], [0.539, 3.223, 8.22], [4.599, 8.04, 8.224], [5.912, 2.456, 11.603], [9.222, 4.287, 10.303], [3.299, 8.17, 16.935], [5.016, 5.669, 6.175], [3.93, 6.607, 8.65], [7.337, 10.287, 10.858], [1.248, 7.392, 9.494], [2.437, 4.869, 11.876], [9.648, 1.973, 6.492], [4.716, 5.544, 7.753], [1.094, 0.655, 10.852], [10.43, 6.488, 9.208], [6.643, 5.344, 6.091], [5.637, 10.237, 9.014], [2.336, 6.854, 8.408], [2.965, 3.714, 7.634], [6.07, 1.26, 8.646], [7.313, 3.298, 12.027], [4.444, 6.255, 14.342], [10.417, 3.417, 6.702], [4.815, 8.59, 6.695], [8.365, 9.935, 12.066], [9.85, 0.458, 8.735], [9.698, 9.616, 11.183], [7.884, 8.505, 12.74], [0.554, 0.845, 13.716], [1.858, 7.23, 11.011], [3.967, 4.629, 5.428], [7.546, 1.38, 7.998], [0.984, 8.976, 9.3], [5.093, 1.09, 14.203], [3.644, 0.997, 6.91], [3.87, 9.921, 6.48], [9.304, 4.615, 6.471], [2.057, 2.403, 12.466], [1.226, 3.705, 5.719], [9.04, 5.785, 9.708], [8.976, 3.611, 11.744], [8.76, 9.914, 6.652], [3.258, 1.998, 5.663], [0.126, 10.191, 9.958], [5.576, 10.204, 14.9], [6.002, 2.135, 10.018], [5.403, 4.921, 14.537], [8.729, 8.977, 15.398], [2.073, 2.758, 8.587], [9.794, 10.264, 18.111], [3.216, 9.055, 20.75], [7.353, 7.551, 15.037], [8.42, 7.831, 18.934], [1.464, 7.941, 21.036], [10.399, 3.737, 17.519], [1.446, 7.892, 18.935], [4.728, 5.439, 17.741], [10.099, 6.483, 17.058], [8.74, 6.11, 14.759], [4.904, 2.512, 18.969], [4.565, 3.373, 11.79], [3.351, 1.37, 18.327], [3.223, 6.662, 18.414], [8.154, 3.484, 15.214], [10.215, 0.028, 22.139], [8.464, 4.125, 22.565], [4.962, 4.125, 22.572], [3.249, 5.62, 15.298], [8.466, 1.319, 22.514], [1.467, 9.379, 22.562], [4.99, 7.69, 18.961], [7.065, 6.02, 16.435], [1.536, 3.62, 14.891], [10.214, 9.055, 20.749], [8.463, 9.377, 22.564], [4.964, 6.568, 22.515], [3.216, 5.275, 22.141], [10.212, 1.278, 20.554], [3.216, 0.024, 22.141], [1.461, 6.569, 22.508], [8.247, 5.19, 18.507], [1.46, 1.321, 22.511], [8.765, 4.86, 16.589], [10.157, 1.677, 18.224], [3.495, 1.13, 14.326], [6.715, 0.026, 22.141], [3.217, 3.805, 20.75], [8.463, 2.69, 21.039], [7.678, 1.139, 16.456], [6.71, 3.806, 20.751], [3.216, 1.278, 20.559], [4.965, 9.376, 22.568], [1.818, 1.76, 15.168], [6.709, 6.529, 20.559], [2.481, 0.179, 16.898], [6.712, 9.057, 20.749], [1.53, 2.358, 18.853], [10.214, 6.527, 20.554], [8.463, 7.94, 21.038], [6.713, 5.274, 22.143], [9.065, 0.366, 15.188], [6.691, 8.352, 16.948], [10.187, 8.37, 18.075], [8.426, 2.329, 18.935], [5.007, 9.182, 16.523], [1.467, 4.127, 22.564], [3.216, 6.528, 20.557], [4.968, 1.319, 22.517], [5.202, 7.56, 14.961], [8.466, 6.566, 22.508], [4.733, 4.061, 16.313], [6.788, 6.699, 18.352], [10.216, 3.803, 20.749], [4.964, 7.938, 21.04], [1.466, 2.689, 21.037], [10.215, 5.275, 22.138], [0.793, 8.516, 16.291], [6.629, 1.64, 18.299], [6.443, 3.276, 17.141], [4.964, 2.688, 21.041], [6.713, 1.28, 20.557], [9.34, 4.651, 12.89], [1.513, 3.761, 17.831], [3.112, 2.846, 16.878], [7.322, 4.635, 13.79], [9.934, 5.637, 13.908], [0.731, 6.139, 14.59], [7.073, 2.536, 15.804], [1.876, 5.142, 18.377], [6.724, 6.376, 12.995], [0.057, 1.355, 16.21], [8.413, 0.455, 13.293], [1.844, 5.091, 14.837], [10.307, 5.32, 18.91], [0.418, 7.062, 15.823], [5.658, 2.367, 15.041], [2.118, 9.158, 16.705]]}, "structure_after_r2SCAN": {"cell_angstrom": [10.5, 10.5, 28.0], "elements": "O Si O Si O O O Si O O Si Si O O Si Si O Si O Si O O O O O O Si O O Si Si O Si O O O O O O O O O Si O Si Si Si Si O O O O O O O O Si Si O O O O Si Si O O Si O O O O Si O O Hf O Hf O O O O O O O Hf Hf O Hf O O O O O O O O O O O Hf O Hf O O O Hf Hf O Hf O Hf O O O O Hf O O O O O Hf Hf Hf O Hf O Hf O O O O O Hf Hf O Hf Hf Hf O Hf O Hf O O Be O Mg Be O Be O O O O Be Mg Be O Be", "tags": "1001101011100111000101100011100111001000000110010111100010001011001111101211211111111112221221112222222121112221222121212221111122212112222111221111111111111111", "positions_angstrom": [[5.803, 1.205, 12.535], [8.084, 5.656, 6.856], [2.458, 1.23, 8.052], [0.739, 1.452, 12.141], [4.1, 6.205, 10.216], [4.621, 7.228, 5.761], [2.564, 3.009, 10.061], [8.967, 0.831, 7.44], [3.823, 6.814, 12.828], [6.138, 8.047, 10.74], [2.977, 3.383, 11.559], [7.81, 8.662, 7.057], [7.625, 8.585, 8.69], [8.39, 6.665, 10.84], [3.088, 6.319, 11.495], [6.653, 9.263, 9.8], [8.011, 5.58, 8.484], [2.859, 3.557, 6.023], [8.404, 7.239, 6.529], [7.207, 7.304, 11.717], [5.014, 1.647, 7.499], [5.187, 0.351, 17.64], [9.865, 2.226, 11.728], [6.356, 9.006, 6.425], [0.539, 3.223, 8.22], [4.599, 8.04, 8.224], [5.952, 2.469, 11.55], [9.246, 4.236, 10.187], [3.293, 8.251, 16.59], [5.016, 5.669, 6.175], [3.93, 6.607, 8.65], [7.397, 10.294, 10.823], [1.241, 7.394, 9.483], [2.479, 4.87, 11.879], [9.648, 1.973, 6.492], [4.716, 5.544, 7.753], [1.141, 0.673, 10.766], [10.43, 6.488, 9.208], [6.643, 5.344, 6.091], [5.637, 10.237, 9.014], [2.336, 6.854, 8.408], [2.965, 3.714, 7.634], [6.07, 1.26, 8.646], [7.347, 3.335, 11.927], [4.439, 6.329, 14.262], [10.417, 3.417, 6.702], [4.815, 8.59, 6.695], [8.406, 9.938, 12.049], [9.85, 0.458, 8.735], [9.746, 9.615, 11.181], [7.883, 8.492, 12.673], [0.615, 0.76, 13.6], [1.834, 7.216, 10.993], [3.967, 4.629, 5.428], [7.546, 1.38, 7.998], [0.984, 8.976, 9.3], [5.219, 1.08, 14.081], [3.644, 0.997, 6.91], [3.87, 9.921, 6.48], [9.304, 4.615, 6.471], [2.029, 2.42, 12.458], [1.226, 3.705, 5.719], [9.056, 5.763, 9.686], [9.018, 3.586, 11.643], [8.76, 9.914, 6.652], [3.258, 1.998, 5.663], [0.14, 10.193, 9.938], [5.679, 10.203, 14.792], [6.006, 2.176, 9.968], [5.331, 4.933, 14.354], [8.856, 8.917, 15.327], [2.073, 2.758, 8.587], [9.778, 10.431, 17.584], [3.271, 9.254, 20.377], [7.392, 7.631, 14.815], [8.483, 7.996, 18.592], [1.519, 8.14, 20.662], [10.379, 3.885, 17.26], [1.458, 8.072, 18.551], [4.854, 5.556, 17.596], [10.15, 6.617, 16.718], [8.784, 6.178, 14.491], [4.99, 2.703, 18.568], [4.579, 3.332, 11.785], [3.444, 1.481, 17.992], [3.248, 6.776, 18.033], [8.264, 3.551, 14.902], [10.269, 0.227, 21.765], [8.518, 4.325, 22.191], [5.017, 4.324, 22.198], [3.259, 5.782, 15.279], [8.521, 1.519, 22.14], [1.521, 9.579, 22.189], [5.003, 7.948, 18.545], [7.051, 6.036, 16.126], [1.61, 3.775, 14.752], [10.268, 9.254, 20.376], [8.518, 9.576, 22.191], [5.018, 6.767, 22.141], [3.27, 5.474, 21.767], [10.266, 1.477, 20.18], [3.271, 0.224, 21.768], [1.516, 6.768, 22.134], [8.313, 5.365, 18.232], [1.515, 1.52, 22.138], [8.775, 4.937, 16.298], [10.225, 1.831, 17.924], [3.625, 1.145, 14.095], [6.769, 0.225, 21.767], [3.271, 4.005, 20.376], [8.517, 2.889, 20.665], [7.844, 1.228, 16.21], [6.765, 4.005, 20.378], [3.271, 1.478, 20.185], [5.019, 9.575, 22.194], [1.971, 1.908, 14.893], [6.764, 6.728, 20.185], [2.556, 0.257, 16.645], [6.766, 9.256, 20.375], [1.618, 2.554, 18.474], [10.268, 6.727, 20.181], [8.518, 8.14, 20.665], [6.767, 5.474, 21.769], [9.326, 0.309, 15.144], [6.797, 8.399, 16.704], [10.184, 8.512, 17.645], [8.495, 2.479, 18.616], [5.064, 9.199, 16.427], [1.522, 4.326, 22.191], [3.27, 6.728, 20.184], [5.022, 1.518, 22.143], [5.254, 7.605, 14.831], [8.52, 6.766, 22.135], [4.912, 4.112, 16.18], [6.818, 6.778, 18.038], [10.27, 4.003, 20.376], [5.019, 8.137, 20.666], [1.52, 2.889, 20.664], [10.27, 5.474, 21.764], [0.842, 8.703, 15.867], [6.728, 1.746, 17.985], [6.704, 3.428, 16.867], [5.018, 2.887, 20.668], [6.767, 1.48, 20.183], [9.457, 4.674, 12.697], [1.428, 3.931, 17.563], [3.346, 2.835, 16.475], [7.325, 4.695, 13.603], [9.999, 5.714, 13.665], [0.801, 6.261, 14.294], [7.246, 2.576, 15.521], [1.89, 5.286, 18.042], [6.663, 6.378, 12.861], [0.244, 1.576, 15.963], [8.491, 0.406, 13.301], [1.896, 5.242, 14.702], [10.324, 5.535, 18.572], [0.434, 7.232, 15.456], [5.788, 2.38, 14.882], [2.167, 9.277, 16.35]]}, "run_times": ["melt and quench of 2 cells with the learned potential PET-MAD, 64 runs (160 atoms): 1,995 to 9,053 s each on 4 vCPUs (AMD EPYC, Intel Xeon).", "r²SCAN relaxation, 128 runs (160 atoms): 138 to 1,126 s each on 16 vCPUs (AMD EPYC, Intel Xeon).", "HSE06 single point, 4 runs (160 atoms): 583 to 738 s each on 16 vCPUs (Intel Xeon)."]}